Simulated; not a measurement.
{"formula": "PdAuSe2", "space_group": "R-3m", "property": "orbital make-up of the electronic states", "method": {"name": "r²SCAN, with Löwdin's projections of the states", "program": "our DFT code", "known_error": "In our tests on 61 crystals, our DFT code and VASP agreed within 0.05 eV on a centre and 1 point on a share nine times in ten, but another choice of orbitals often changes a share by 10 to 60% of itself, and typically moves a centre by 0.1 eV, or by 0.3 for an early metal's d and 0.7 for a metal's p."}, "notes": ["Our DFT code projects the states on free atoms' orbitals, made orthogonal by Löwdin's method, and our own script averages over energy, so counts and shares are approximate.", "A shell's centre is the mean energy of the middle 80% of its filled states, over all its element's atoms, and its marks are the means around their 10% and 90% points. Its count includes its share of the bonds, so a formally empty shell has one too.", "Energies are from the Fermi level, and states are counted down to −12 eV, or −17 for Se 4p. A shell may have gaps between its marks, so its centre is a mean and needn't be a level. Weight in a distant band can pull a mark far out, and the centre too.", "Densities of states are of both spins, and are converged to about 5%, except beside narrow peaks and in dips. Those at the Fermi level are averaged over about 0.1 eV, so beside a steep edge they take in its tail.", "The rest of the states lies in shells that aren't named, such as most elements' outer s, or in no orbital, as between the atoms. Most metals' empty p shells aren't projected on, so their neighbours' counts and shares take in part of that weight.", "These states are calculated without spin–orbit coupling, which would split Au 5d and Se 4p."], "values": {"filled_shells": {"Pd 4d": {"electrons_per_atom": 8.8, "centre_eV": -3.78, "lower_mark_eV": -5.6, "upper_mark_eV": -2.0}, "Au 5d": {"electrons_per_atom": 9.6, "centre_eV": -3.48, "lower_mark_eV": -5.2, "upper_mark_eV": -2.3}, "Se 4p": {"electrons_per_atom": 4.4, "centre_eV": -3.91, "lower_mark_eV": -6.4, "upper_mark_eV": -1.2}}, "states_at_the_fermi_level_per_eV_per_atom": 0.52, "mean_states_per_eV_per_atom_in_ranges_from_the_fermi_level": {"−1.5 to 0 eV": 0.3, "−0.3 to 0 eV": 0.53, "0 to 0.3 eV": 0.55, "0 to 1.5 eV": 0.49}, "shares_at_the_fermi_level_percent": {"Se 4p": 47, "Pd 4d": 32, "Au 5d": 4, "the rest": 17}, "states_at_the_fermi_level_per_eV_per_atom_of_its_element": {"Pd 4d": 0.67, "Au 5d": 0.083, "Se 4p": 0.49}}, "structure": {"cell": {"a": 3.801, "c": 22.231}, "sites": [["Pd", "3a", 0, 0, 0], ["Au", "3b", 0, 0, 0.5], ["Se", "6c", 0, 0, 0.3916]], "relaxed_in": "r²SCAN", "starting_structure": "a calculated one from the Alexandria database"}, "ground_state": {"method": "r²SCAN", "program": "our DFT code", "energy_above_hull_meV_per_atom": 86, "magnetic_order": "none"}, "notes_on_the_results": {"notes": ["Within 1.5 eV of the Fermi level the density of states, per eV and atom and averaged over about 0.1 eV, is highest (0.72) at +0.35 eV. It stays above half of that from −0.28 to +1.33 eV. Within 1.5 eV of the Fermi level it is lowest (0.18) at the upper end of that range."]}, "run_times": {"this_property": ["Our DFT code, r²SCAN single point with density of states (4 atoms, 11×11×11 k-mesh, 20×20×20 k-mesh for the density of states): 16 s on 16 vCPUs (AMD EPYC)."]}}